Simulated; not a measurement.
{"series": "an adatom's exchange into the top layer, as the dopant changes (its sublattice: cation sites; crystal: GaN; face: (11-20); cover: none)", "what_changes": "the dopant", "about": "These values are gathered from the members' own records, and the series may have further members that aren't given here. A pair of members is compared in the methods that have both. The methods disagree on it if two put it in opposite orders, each by more than any stated margin, and it's otherwise too close to tell if one is within that margin. Signs are counted likewise. A percentage is null where the mean size is within the margin. Agreement between methods doesn't show that they're right.", "quantities": [{"quantity": "the barrier from the lowest earlier minimum on the surface to the saddle, in eV"}, {"quantity": "the largest rise on the whole way from the reactants to the products, any desorption included, in eV"}, {"quantity": "the reaction energy, in eV", "methods_and_checks": ["Plane-wave PAW DFT on slabs in the DFT code, with no zero-point terms. A learned potential proposed the structures, r²SCAN+rVV10 converged them, and any other method is a single point on those. This sort of step hasn't been checked against measurements. Where 17 of our saddles' energies from the gas were set against experiments, mostly for small molecules on silicon and metals, r²SCAN+rVV10 was off by 0.38 eV on average (70% of their mean size), and too low in 16. On the same structures the error was 0.30 eV (55%) in rev-vdW-DF2, 0.28 eV (51%) in RPBE. RPBE has no dispersion term, so can put a state that dispersion binds, as it does a large adsorbed molecule, far too high. The methods' agreement is therefore also counted without it."], "members": [{"member": "Al", "note": "Its own record lists a doubt. ", "r²SCAN+rVV10": -1.72, "HSE06-D3(BJ)": -1.68, "rev-vdW-DF2": -1.72, "RPBE": -1.7}, {"member": "Be", "r²SCAN+rVV10": -1.82, "HSE06-D3(BJ)": -1.87, "rev-vdW-DF2": -2.03, "RPBE": -2.02, "ωB97M-V": -1.93}, {"member": "Ge", "r²SCAN+rVV10": -0.51, "HSE06-D3(BJ)": -0.56, "rev-vdW-DF2": -0.53, "RPBE": -0.52, "ωB97M-V": -0.56}, {"member": "In", "note": "Its own record lists a doubt. ", "r²SCAN+rVV10": 1.09, "HSE06-D3(BJ)": 1.12, "rev-vdW-DF2": 1.02, "RPBE": 1.05}, {"member": "Mg", "r²SCAN+rVV10": -0.78, "HSE06-D3(BJ)": -0.74, "rev-vdW-DF2": -0.8, "RPBE": -0.86, "ωB97M-V": -0.83}, {"member": "Sc", "note": "Its own record says why its value may be off, so it's left out here."}, {"member": "Si", "note": "Its own record lists a doubt. ", "r²SCAN+rVV10": -2.15, "HSE06-D3(BJ)": -2.2, "rev-vdW-DF2": -2.11, "RPBE": -2.08}, {"member": "Zn", "note": "In ωB97M-V another of its products lies lower. ", "r²SCAN+rVV10": 0.3, "HSE06-D3(BJ)": 0.34, "rev-vdW-DF2": 0.25, "RPBE": 0.28, "ωB97M-V": 0.24}], "agreement": {"margin": 0.03, "all methods but RPBE": {"on_each_member's_sign": {"agree": 7, "disagree": 0}, "on_each_pair's_order": {"agree": 21, "disagree": 0}}, "all methods": {"on_each_member's_sign": {"agree": 7, "disagree": 0}, "on_each_pair's_order": {"agree": 21, "disagree": 0}}, "HSE06-D3(BJ) against r²SCAN+rVV10": {"on_each_member's_sign": {"agree": 7, "disagree": 0}, "on_each_pair's_order": {"agree": 21, "disagree": 0}, "mean_difference": 0.0, "mean_absolute_difference_as_percent_of_the_mean_size": 3.6, "mean_absolute_difference_in_changes_between_members_as_percent_of_their_mean_size": 3.6}, "rev-vdW-DF2 against r²SCAN+rVV10": {"on_each_member's_sign": {"agree": 7, "disagree": 0}, "on_each_pair's_order": {"agree": 21, "disagree": 0}, "mean_difference": -0.0471, "mean_absolute_difference_as_percent_of_the_mean_size": 4.9, "mean_absolute_difference_in_changes_between_members_as_percent_of_their_mean_size": 6.1}, "ωB97M-V against r²SCAN+rVV10": {"on_each_member's_sign": {"agree": 4, "disagree": 0}, "on_each_pair's_order": {"agree": 6, "disagree": 0}, "mean_difference": -0.0675, "mean_absolute_difference_as_percent_of_the_mean_size": 7.9, "mean_absolute_difference_in_changes_between_members_as_percent_of_their_mean_size": 2.9}, "RPBE against r²SCAN+rVV10": {"on_each_member's_sign": {"agree": 7, "disagree": 0}, "on_each_pair's_order": {"agree": 21, "disagree": 0}, "mean_difference": -0.0371, "mean_absolute_difference_as_percent_of_the_mean_size": 5.3, "mean_absolute_difference_in_changes_between_members_as_percent_of_their_mean_size": 6.9}}}]}